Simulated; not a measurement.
{"formula": "Ca3CuGa2", "space_group": "Pnma", "property": "plasma frequency and Fermi velocity", "method": {"name": "r²SCAN", "program": "The DFT code and BoltzTraP2 26.3.1", "known_error": "In our tests on 28 metals, its plasma frequencies missed the measured ones by 13% in the median and were mostly too high, most of all in the magnets Fe and FeSn, at 1.7 and 2.6 times the measured."}, "notes": ["BoltzTraP2 interpolated the bands from 3045 irreducible k-points. The sums over the Fermi surface are at 300 K, without spin–orbit coupling. The plasma frequency is Drude's, unscreened. All electrons are taken to have one mean free path λ, which isn't calculated. Correlations that make electrons heavier are left out."], "values": {"plasma_frequency_eV": 2.46, "rms_fermi_velocity_1e5_m_per_s": 3.05, "resistivity_times_mean_free_path_1e-16_ohm_m2": 27.1, "lowest_plasma_frequency_eV": 1.89, "highest_plasma_frequency_eV": 3.31, "resistivity_times_mean_free_path_along_best_axis_1e-16_ohm_m2": 16.3, "resistivity_times_mean_free_path_along_worst_axis_1e-16_ohm_m2": 41.5}, "structure": {"cell": {"a": 12, "b": 4.443, "c": 11.39}, "sites": [["Ca", "4c", 0.0553, 0.25, 0.1216], ["Ca", "4c", 0.2075, 0.25, 0.8092], ["Ca", "4c", 0.3873, 0.25, 0.0663], ["Cu", "4c", 0.125, 0.25, 0.3746], ["Ga", "4c", 0.2919, 0.25, 0.5065], ["Ga", "4c", 0.4605, 0.25, 0.8078]], "relaxed_in": "r²SCAN", "starting_structure": "a calculated one from the Alexandria database"}, "ground_state": {"method": "r²SCAN", "program": "dft", "energy_above_hull_meV_per_atom": 37, "magnetic_order": "none"}, "notes_on_the_results": {"notes": ["The plasma frequency is 3.31 eV along b, 1.90 along c and 1.89 along a, with a root mean square of 2.46. On their own k-mesh, these sums have 0.63 states per eV and atom at the Fermi level.", "The resistivity times λ is 16.3 × 10⁻¹⁶ Ω m² along b, 39.4 along c and 41.5 along a, with a harmonic mean of 27.1."]}, "run_times": {"this_property": ["r²SCAN single point with band energies, 15 runs (24 atoms, 84 k-points): from 29 s (bands at 32 k-points) to 5.7 min (bands at 761 k-points) on 16 vCPUs (Intel Xeon), summing to 36 min.", "BoltzTraP2, band interpolation and Boltzmann transport, 6 runs (24 atoms): from 3 s (14 bands, 32 irreducible k-points) to 58 s (16 bands, 3,045 irreducible k-points) on 4 vCPUs (AMD EPYC), summing to 87 s.", "Together these used 9.6 vCPU-hours."]}}